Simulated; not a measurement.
{"formula": "Ba2SrTeO6", "space_group": "C2/m", "property": "surface energy and band edges", "of": {"face": "(1 1 -1)", "terminations": ["half a plane of O, with SrTeO2 at 0.25 Å beneath it as cut", "half a plane of O, with O at 1.67 Å and 2 Ba at 1.91 Å beneath it as cut"]}, "method": {"name": "r²SCAN on a slab", "program": "dft"}, "notes": ["The cut leaves half of one plane on each side, and a face that ends in a whole plane can have very different values.", "The cut breaks 17.6 Ba–O (2.75 to 3.29 Å), 4.1 Sr–O (2.41 Å) and 4.1 Te–O (1.93 Å) bonds per nm², besides 2.7 Ba–O (3.40 Å) contacts, for the two new faces together.", "The slab's two sides differ, so its energy and stress are their means, and any pair of numbers is in the order of the terminations.", "The slab is bare and stoichiometric. A learned potential (PET-OMat) chose its cut.", "The values leave out spin–orbit coupling.", "The remaining notes are on the crystal's structure and ground state.", "The gap in r²SCAN is typically 20 to 30% too narrow, by our tests."], "caution": "Some of these results are doubtful; see the notes after them.", "values": {"mean_surface_energy_J_per_m2": null, "ionisation_energy_eV": null, "electron_affinity_eV": null}, "structure": {"cell": {"a": 10.499, "b": 6.054, "c": 6.127, "beta": 125.22}, "sites": [["Ba", "4i", 0.2482, 0, 0.7448], ["Sr", "2a", 0, 0, 0], ["Te", "2d", 0, 0.5, 0.5], ["O", "4i", 0.2786, 0, 0.2214], ["O", "8j", 0.0307, 0.2746, 0.3108]], "relaxed_in": "r²SCAN", "starting_structure": "a calculated one from the Open Quantum Materials Database", "slab": {"atoms": 100, "thickness_A": 21.5, "surface_cell": {"a": 6.1, "b": 12.12, "gamma": 90.2}}}, "ground_state": {"method": "r²SCAN", "program": "dft", "energy_above_hull_meV_per_atom": 0, "magnetic_order": "none"}, "notes_on_the_results": {"notes": ["As cut, the slab has an electric field inside, from a polar cut or from charge that passes between its sides, and it wasn't relaxed. Another termination of this face needn't have one. Such a field tilts a slab's levels, and makes its energy depend on its thickness. So its figures are unreliable, and none is given as a value."], "on_the_method": {"known_error": "None applies, since it gives no value."}}, "run_times": {"this_property": ["The learned potential PET-OMat, first guess at the structure, which DFT may not use (10 atoms): 8 s on 4 vCPUs (AMD EPYC).", "The learned potential PET-OMat, screening and relaxations of candidate slabs, 3 runs (at most 128 atoms): from 2.4 min (1 face) to 8.3 min (12 faces) on 16 vCPUs (AMD EPYC), summing to 14 min.", "r²SCAN single point, 12 runs: from 14 s (60 atoms, 4 k-points, cell with vacuum) to 4.5 min (100 atoms, 45 k-points, cell with vacuum) on 16 vCPUs, summing to 11 min.", "r²SCAN single point, 5 runs: from 7 s (20 atoms, 40 k-points) to 42 s (30 atoms, 4 k-points, cell with vacuum) on 4 vCPUs, summing to 81 s.", "r²SCAN relaxation in a fixed cell, 6 runs (cell with vacuum): from 16 s (30 atoms, 9 k-points, 5 steps) to 49 s (80 atoms, 6 k-points, 7 steps) on 16 vCPUs, summing to 3.5 min.", "r²SCAN single point with band energies, 3 runs (cell with vacuum): from 45 s (50 atoms, 16 k-points, bands at 20 k-points) to 2.1 min (80 atoms, 8 k-points, bands at 17 k-points) on 16 vCPUs, summing to 4.5 min.", "r²SCAN single point with band energies, 2 runs (10 atoms, bands at 1 k-point): 5 s (3×3×3 k-mesh) and 7 s (48 k-points) on 4 vCPUs.", "HSE06 single point with band energies (10 atoms, 3×3×3 k-mesh, bands at 5 k-points): 5 s on 16 vCPUs (AMD EPYC).", "HSE06 single point, 3 runs (4 k-points, cell with vacuum): from 47 s to 2.2 min (both of those: 60 atoms) on 16 vCPUs, summing to 4.2 min.", "Together these used 10 vCPU-hours.", "These runs were for 4 cuts of its faces together."]}}